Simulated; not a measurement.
{"material": "R32 Ni₃Se₂(01-12) on P4/mbm Nb₃B₂(100)", "family": "joints between two conductors", "design": {"substrate": "Nb3B2", "film": "Ni3Se2", "fit": 1}, "method": "One abrupt interface between two stoichiometric slabs in vacuum, at 0 K, with the film strained to the substrate. Indices are on the axes of each space group's standard setting. Each crystal was relaxed beforehand in r²SCAN+rVV10 in VASP. The learned potential PET-MAD ranked its faces and endings, and with D3 chose the arrangement, and but for magnetic metals and some other magnets set the film's thinning and inner displacements and each slab's far face, which DFT holds as they are. r²SCAN+rVV10 in our DFT code (PAW, 480 eV, dipole correction) relaxed up to 6 Å on each side of the interface, and the same atoms of each slab alone, for up to three pairs of endings. The values are those of the pair with the highest work of separation less the cost of its two cuts, which is the potential's less what the bare slabs gain in DFT.", "check_against_measurements": {"summary": "The works were compared with published values for 30 pairs. The 6 pairs of solid elements, whose values rest on estimated surface energies, were 0.27 J/m² off (root mean square), but the 24 of a metal on a carbide, nitride or boride, mostly measured as liquid drops and then raised by 28% (the median by which the solid metals' calculated surface energies exceed their liquids' measured surface tensions), were 1.3 J/m² too high on average, and their differences hardly beat predicting none (1.15 against 1.26 J/m²). The work functions of 41 faces, nearly all of elements, were 0.31 eV off, and 0.11 eV too low on average. Works between other compounds, and the distance, are unchecked. About a fifth of the library was added after this comparison: most of its magnets, ordered alloys and semimetals, every crystal of over 24 atoms, and those with Pr, Nd or a noble gas.", "properties": {"work of separation": {"bar": "missed, with an error in a change of 1.18 J/m², against a bar of 0.45 and 1.44 for predicting no change", "least_change_taken_as_resolved": "1.45 J/m²"}, "contact potential": {"bar": "missed, with an error in a change of 0.41 eV, against a bar of 0.30 and 0.82 for predicting no change", "least_change_taken_as_resolved": "0.45 eV"}}}, "warnings": ["Nothing tests how far the two crystals would react in time, or whether this interface could be grown. Other faces, endings or oxygen contents can give very different values."], "caution": "Some of these results are doubtful; see the notes after them.", "substrate": {"formula": "Nb3B2", "space_group": "P4/mbm", "lattice_lengths_A": [6.195, 6.195, 3.289], "face": "(100)", "cells_in_the_ending": 1, "outer_planes_before_relaxing": "Nb, B at 0.7 Å, Nb at 1.1 Å, Nb at 2.0 Å", "on_the_relaxed_bare_face": "each element's outermost atom lies at a depth of 0.0 Å for Nb and 0.8 Å for B", "bare_work_function_eV": 3.47}, "film": {"formula": "Ni3Se2", "space_group": "R32", "lattice_lengths_A": [5.96, 5.96, 7.173], "face": "(01-12)", "cells_in_the_ending": 1, "outer_planes_before_relaxing": "Se, Ni at 0.8 Å, Ni at 1.5 Å, Ni at 2.3 Å (the cut goes through a plane of Se₂, and leaves it partly filled, with Se)", "on_the_relaxed_bare_face": "each element's outermost atom lies at a depth of 0.0 Å for Se and 0.7 Å for Ni", "note": "The lattice lengths are the unstrained crystal's, and the bare levels the strained film's.", "bare_work_function_eV": 4.93}, "fit": "3 cells of Ni₃Se₂(01-12) on 4 of Nb₃B₂(100), with [2-1-10] along [010], in 81.5 Å² and 140 atoms; the film is strained by +4.7% and +4.0% in the plane and −3.6% along its normal", "values": {"work_of_separation_J_per_m2": 3.87, "shortest_distance_across_A": 1.99, "contact_potential_eV": 1.46}, "standard_errors": {}, "definitions": {"work_of_separation_J_per_m2": "The energy to part the interface into two relaxed slabs, with the film still strained.", "shortest_distance_across_A": "The shortest distance between an atom of the substrate and one of the film.", "contact_potential_eV": "The film's work function less the substrate's, on the bare faces that join."}, "search": ["the learned potential PET-MAD, with D3's dispersion, relaxed 48 placings of 3 pairs of endings, and has a work of separation of 4.12 J/m² for this one", "Nb₃B₂ ends, before relaxing and in one cell of its face, in Nb, B at 0.7 Å, Nb at 1.1 Å, Nb at 2.0 Å", "Ni₃Se₂ ends, before relaxing and in one cell of its face, in Se, Ni at 0.8 Å, Ni at 1.5 Å, Ni at 2.3 Å (the cut goes through a plane of Se₂, and leaves it partly filled, with Se)", "Ni₃Se₂ is chiral, and the search may have laid it in either hand"], "other_endings": ["in the same DFT with Nb₃B₂ ending in Nb, B at 0.5 Å, Nb at 1.1 Å, B at 1.8 Å, which ranks 0.27 J/m² behind: contact potential +0.97 eV and work of separation 3.27 J/m², with a bare work function of 3.96 eV for Nb₃B₂ and Ni–B nearest across (its joined cell's furthest atom, of Ni, moved 2.30 Å; less sure, for a rearranged joined cell and the start of a reaction or of mixing)", "in the same DFT with Nb₃B₂ ending in B, Nb at 0.5 Å, Nb at 1.3 Å, B at 1.8 Å, which ranks 0.68 J/m² behind: contact potential +0.40 eV and work of separation 3.21 J/m², with a bare work function of 4.52 eV for Nb₃B₂ and Ni–B nearest across (its joined cell's furthest atom, of Se, moved 4.03 Å; less sure, for a rearranged joined cell and the start of a reaction or of mixing)"], "bonding": "shortest distance across 1.99 Å (Ni–B, the film's atom first); contacts within 1.17 times their covalent radii and 0.7 Å of both atoms' shortest: Ni–B 8.6 per nm² at 1.99–2.29 Å, Se–B 4.9 per nm² at 2.14–2.26 Å, Ni–Nb 27.0 per nm² at 2.51–3.05 Å, Se–Nb 16.0 per nm² at 2.60–2.98 Å", "structure": {"cell_A": [[0.0, 6.195, 0.0], [-13.156, 0.0, 0.0], [0.0, 0.0, 36.0]], "symbols": "B Nb Nb B Nb B Nb Nb B Nb B Nb Nb B Nb B Nb Nb B Nb B Nb Nb B Nb B Nb Nb B Nb B Nb Nb B Nb B Nb Nb B Nb B Nb Nb B Nb B Nb Nb B Nb B Nb Nb B Nb B Nb Nb B Nb B Nb Nb B Nb B Nb Nb B Nb B Nb Nb B Nb B Nb Nb B Nb Se Ni Ni Ni Se Se Ni Ni Ni Se Se Ni Ni Ni Se Se Ni Ni Ni Se Se Ni Ni Ni Se Se Ni Ni Ni Se Se Ni Ni Ni Se Se Ni Ni Ni Se Se Ni Ni Ni Se Se Ni Ni Ni Se Se Ni Ni Ni Se Se Ni Ni Ni Se", "substrate_atoms": 80, "positions_from_the_learned_potential_A": [[-9.87, 2.5, 6.52], [-8.23, 4.11, 6.76], [-8.22, 1.06, 7.52], [-9.87, 5.5, 8.05], [-9.87, 3.09, 8.72], [-9.87, 0.64, 9.3], [-8.22, 5.1, 9.8], [-8.22, 1.97, 10.66], [-9.87, 3.76, 11.14], [-9.87, 0.0, 11.76], [-9.87, 2.44, 12.42], [-8.22, 4.2, 12.88], [-8.21, 1.1, 13.76], [-9.86, 5.54, 14.21], [-9.85, 3.08, 14.86], [-9.86, 0.66, 15.53], [-8.21, 5.11, 15.96], [-8.19, 1.92, 16.82], [-9.85, 3.87, 17.11], [-9.89, 6.12, 18.2], [-6.58, 2.5, 6.52], [-4.94, 4.11, 6.76], [-4.94, 1.06, 7.52], [-6.58, 5.5, 8.05], [-6.58, 3.09, 8.72], [-6.58, 0.64, 9.3], [-4.93, 5.1, 9.8], [-4.93, 1.97, 10.66], [-6.58, 3.76, 11.14], [-6.58, 0.0, 11.76], [-6.58, 2.44, 12.42], [-4.94, 4.2, 12.87], [-4.94, 1.09, 13.75], [-6.58, 5.53, 14.22], [-6.57, 3.07, 14.88], [-6.57, 0.65, 15.55], [-4.95, 5.1, 15.95], [-4.93, 1.92, 16.82], [-6.67, 3.73, 17.19], [-6.54, 6.11, 18.19], [-3.29, 2.5, 6.52], [-1.65, 4.11, 6.76], [-1.65, 1.06, 7.52], [-3.29, 5.5, 8.05], [-3.29, 3.09, 8.72], [-3.29, 0.64, 9.3], [-1.64, 5.1, 9.8], [-1.64, 1.97, 10.66], [-3.29, 3.76, 11.14], [-3.29, 0.0, 11.76], [-3.29, 2.44, 12.42], [-1.65, 4.2, 12.87], [-1.65, 1.11, 13.73], [-3.3, 5.54, 14.19], [-3.32, 3.08, 14.84], [-3.31, 0.65, 15.52], [-1.66, 5.12, 15.9], [-1.67, 1.96, 16.73], [-3.24, 3.81, 17.08], [-3.25, 6.18, 18.1], [-0.01, 2.5, 6.52], [-11.51, 4.11, 6.76], [-11.51, 1.06, 7.52], [-0.0, 5.5, 8.05], [-13.16, 3.09, 8.72], [-0.0, 0.64, 9.3], [-11.51, 5.1, 9.8], [-11.51, 1.97, 10.66], [-13.16, 3.76, 11.14], [0.0, 0.0, 11.76], [0.0, 2.44, 12.42], [-11.51, 4.2, 12.87], [-11.51, 1.11, 13.74], [-0.0, 5.55, 14.19], [-0.01, 3.09, 14.84], [-0.01, 0.67, 15.51], [-11.51, 5.13, 15.92], [-11.51, 1.96, 16.74], [-0.03, 3.89, 17.08], [-0.07, 6.13, 18.15], [-2.95, 0.39, 29.48], [-5.13, 0.77, 28.73], [-6.58, 5.22, 27.79], [-3.05, 1.31, 27.34], [-3.15, 3.52, 26.69], [-5.23, 0.47, 26.51], [-5.28, 4.34, 25.91], [-6.35, 2.06, 25.2], [-3.06, 4.32, 24.5], [-3.07, 0.45, 23.84], [-5.23, 3.55, 23.72], [-5.3, 1.23, 23.04], [-6.32, 5.17, 22.28], [-3.2, 1.06, 21.51], [-2.76, 3.36, 20.95], [-5.41, 0.83, 20.59], [-4.19, 5.09, 20.48], [-1.99, 1.61, 19.46], [-1.72, 4.07, 18.34], [-4.83, 4.04, 18.51], [-7.34, 0.39, 29.48], [-9.52, 0.77, 28.73], [-10.96, 5.22, 27.79], [-7.43, 1.31, 27.34], [-7.54, 3.52, 26.69], [-9.61, 0.47, 26.51], [-9.66, 4.34, 25.91], [-10.74, 2.06, 25.2], [-7.45, 4.32, 24.5], [-7.46, 0.45, 23.84], [-9.61, 3.55, 23.72], [-9.58, 1.24, 23.1], [-10.66, 5.18, 22.5], [-7.48, 1.26, 21.56], [-7.48, 3.63, 20.86], [-9.58, 0.31, 20.9], [-9.74, 4.21, 20.35], [-6.48, 2.41, 19.01], [-8.18, 4.13, 18.46], [-9.84, 2.46, 18.8], [-11.72, 0.39, 29.48], [-0.75, 0.77, 28.73], [-2.19, 5.22, 27.79], [-11.82, 1.31, 27.34], [-11.92, 3.52, 26.69], [-0.84, 0.47, 26.51], [-0.89, 4.34, 25.91], [-1.97, 2.06, 25.2], [-11.83, 4.32, 24.5], [-11.84, 0.45, 23.84], [-0.84, 3.55, 23.72], [-0.9, 1.19, 23.07], [-2.0, 5.09, 22.37], [-11.74, 1.25, 21.73], [-11.75, 3.5, 21.45], [-0.71, 0.26, 20.93], [-0.55, 4.16, 20.41], [-11.74, 5.63, 20.16], [-11.51, 4.11, 18.34], [-13.13, 2.49, 18.79]], "relaxed_positions_A": [[-9.87, 2.5, 6.52], [-8.23, 4.11, 6.76], [-8.22, 1.06, 7.52], [-9.87, 5.5, 8.05], [-9.87, 3.09, 8.72], [-9.87, 0.64, 9.3], [-8.22, 5.1, 9.8], [-8.22, 1.97, 10.66], [-9.87, 3.76, 11.14], [-9.87, 0.0, 11.76], [-9.87, 2.44, 12.42], [-8.22, 4.2, 12.88], [-8.21, 1.1, 13.75], [-9.86, 5.53, 14.22], [-9.85, 3.07, 14.86], [-9.85, 0.64, 15.56], [-8.21, 5.12, 15.97], [-8.19, 1.9, 16.84], [-9.84, 3.88, 17.13], [-9.9, 6.15, 18.18], [-6.58, 2.5, 6.52], [-4.94, 4.11, 6.76], [-4.94, 1.06, 7.52], [-6.58, 5.5, 8.05], [-6.58, 3.09, 8.72], [-6.58, 0.64, 9.3], [-4.93, 5.1, 9.8], [-4.93, 1.97, 10.66], [-6.58, 3.76, 11.14], [-6.58, 0.0, 11.76], [-6.58, 2.44, 12.42], [-4.94, 4.2, 12.88], [-4.94, 1.09, 13.75], [-6.57, 5.52, 14.23], [-6.56, 3.06, 14.89], [-6.57, 0.64, 15.58], [-4.94, 5.11, 15.97], [-4.93, 1.9, 16.84], [-6.66, 3.73, 17.22], [-6.53, 6.15, 18.16], [-3.29, 2.5, 6.52], [-1.65, 4.11, 6.76], [-1.65, 1.06, 7.52], [-3.29, 5.5, 8.05], [-3.29, 3.09, 8.72], [-3.29, 0.64, 9.3], [-1.64, 5.1, 9.8], [-1.64, 1.97, 10.66], [-3.29, 3.76, 11.14], [-3.29, 0.0, 11.76], [-3.29, 2.44, 12.42], [-1.65, 4.2, 12.87], [-1.65, 1.1, 13.73], [-3.3, 5.53, 14.21], [-3.3, 3.06, 14.86], [-3.3, 0.64, 15.55], [-1.66, 5.13, 15.93], [-1.65, 1.93, 16.76], [-3.24, 3.8, 17.11], [-3.24, 6.19, 18.12], [-0.01, 2.5, 6.52], [-11.51, 4.11, 6.76], [-11.51, 1.06, 7.52], [-0.0, 5.5, 8.05], [-13.16, 3.09, 8.72], [-0.0, 0.64, 9.3], [-11.51, 5.1, 9.8], [-11.51, 1.97, 10.66], [-13.16, 3.76, 11.14], [0.0, 0.0, 11.76], [0.0, 2.44, 12.42], [-11.51, 4.2, 12.87], [-11.5, 1.1, 13.74], [0.0, 5.53, 14.2], [0.0, 3.07, 14.85], [0.0, 0.65, 15.53], [-11.51, 5.13, 15.93], [-11.5, 1.94, 16.77], [-0.01, 3.89, 17.1], [-0.06, 6.15, 18.15], [-2.97, 0.47, 29.55], [-5.15, 0.86, 28.8], [-6.6, 5.3, 27.86], [-3.07, 1.39, 27.41], [-3.17, 3.61, 26.76], [-5.25, 0.55, 26.58], [-5.3, 4.42, 25.98], [-6.37, 2.15, 25.27], [-3.08, 4.4, 24.57], [-3.09, 0.54, 23.91], [-5.25, 3.63, 23.79], [-5.33, 1.31, 23.1], [-6.38, 5.27, 22.32], [-3.19, 1.14, 21.59], [-2.78, 3.45, 20.96], [-5.45, 0.9, 20.74], [-4.25, 5.2, 20.47], [-2.0, 1.67, 19.53], [-1.72, 4.05, 18.38], [-4.84, 4.06, 18.51], [-7.36, 0.47, 29.55], [-9.54, 0.86, 28.8], [-10.98, 5.3, 27.86], [-7.45, 1.39, 27.41], [-7.56, 3.61, 26.76], [-9.63, 0.55, 26.58], [-9.68, 4.42, 25.98], [-10.76, 2.15, 25.27], [-7.47, 4.4, 24.57], [-7.48, 0.54, 23.91], [-9.63, 3.63, 23.79], [-9.65, 1.31, 23.18], [-10.71, 5.23, 22.56], [-7.54, 1.34, 21.65], [-7.52, 3.69, 20.9], [-9.64, 0.39, 21.0], [-9.73, 4.29, 20.37], [-6.5, 2.39, 19.07], [-8.17, 4.14, 18.51], [-9.82, 2.47, 18.84], [-11.74, 0.47, 29.55], [-0.77, 0.86, 28.8], [-2.21, 5.3, 27.86], [-11.84, 1.39, 27.41], [-11.94, 3.61, 26.76], [-0.86, 0.55, 26.58], [-0.91, 4.42, 25.98], [-1.99, 2.15, 25.27], [-11.85, 4.4, 24.57], [-11.86, 0.54, 23.91], [-0.86, 3.63, 23.79], [-0.92, 1.27, 23.15], [-2.06, 5.15, 22.44], [-11.77, 1.29, 21.76], [-11.75, 3.55, 21.45], [-0.78, 0.32, 21.02], [-0.6, 4.22, 20.45], [-11.78, 5.65, 20.2], [-11.5, 4.12, 18.37], [-13.13, 2.5, 18.84]], "largest_force_eV_per_A": 0.031}, "notes_on_the_results": {"warnings": ["The joined cell has rearranged, moving an atom of Ni in Ni₃Se₂ by 2.9 Å, and another search could end elsewhere.", "The crystals have begun to react or mix, and the values include that. These atoms have lost at least half of their shortest bonds to their own crystal, and are bonded to the other: 1 Se of Ni₃Se₂ (from Ni to B)."]}, "run_times": ["structure search with the learned potential PET-MAD and D3 (140 atoms): 388 s on 16 vCPUs (AMD EPYC).", "r²SCAN+rVV10 relaxation of a slab in our DFT code, 7 runs (60 to 140 atoms): 51 to 1,079 s each on 16 vCPUs (AMD EPYC, Intel Xeon).", "r²SCAN+rVV10 single point of a slab in our DFT code, 5 runs (60 to 140 atoms): 37 to 392 s each on 16 vCPUs (AMD EPYC, Intel Xeon).", "r²SCAN+rVV10 single point of a slab in our DFT code, 2 runs (140 atoms): 217 to 268 s each on 60 vCPUs (Intel Xeon)."]}